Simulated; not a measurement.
{"formula": "Ba2Mg5Zn12", "space_group": "R-3m", "property": "Bader charges", "method": {"name": "r²SCAN, with Bader's analysis of the density", "program": "our DFT code", "known_error": "In our tests on over 100 crystals, our DFT code's and VASP's mean charges of an element differed by 0.01 e in the median, and by about 0.3 e at most, in perchlorates, where our DFT code's match a calculation with all the electrons."}, "notes": ["Sites are numbered by element in the order of the structure's list, and are given only where an element's atoms differ by 0.05 e or more.", "A Bader charge is not an oxidation state: in a salt it's usually smaller, and in an alloy it also counts how the atoms share the space.", "Our own script averages the atoms' charges, and gives any maximum of the density on a bond between two like atoms of a non-metal or metalloid to those atoms.", "Electrons between the atoms, as in an electride, count as an atom's unless the density has a maximum there."], "structure": {"cell": {"a": 9.552, "c": 14.279}, "sites": [["Ba", "6c", 0, 0, 0.3444], ["Mg", "6c", 0, 0, 0.0994], ["Mg", "9d", 0.5, 0, 0.5], ["Zn", "18f", 0.2757, 0, 0], ["Zn", "18h", 0.1621, 0.8379, 0.4948]], "relaxed_in": "r²SCAN", "starting_structure": "a calculated one from the Alexandria database"}, "values": {"mean_charges_e": {"Ba": 1.14, "Mg": 1.41, "Zn": -0.77}, "charges_of_unlike_sites_e": {"Mg1": 1.34, "Mg2": 1.46, "Zn1": -0.75, "Zn2": -0.8}, "mean_basin_volumes_Å3": {"Ba": 27.0, "Mg": 7.4, "Zn": 23.7}, "electrons_outside_the_atoms_per_formula_unit": 0.04}, "ground_state": {"method": "r²SCAN", "program": "our DFT code", "energy_above_hull_meV_per_atom": 77, "magnetic_order": "none"}, "notes_on_the_results": {"notes": ["The density has maxima away from the nuclei, whose 0.04 electrons per formula unit belong to no atom."]}, "run_times": {"this_property": ["Our DFT code, r²SCAN single point with Bader charges (19 atoms, 256 k-points): 28 s on 16 vCPUs (Intel Xeon)."]}}